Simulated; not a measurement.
{"formula": "AcCo4O8", "space_group": "C2/m", "property": "relaxed structure and formation energy", "method": {"name": "r²SCAN+U (U = 2.3 eV on Co)", "program": "dft", "known_error": "On oxides and halides with a U in our tests, it missed measured formation enthalpies by 0.03 eV per atom and volumes by 1% on average."}, "notes": ["A learned potential took the relaxation's first steps, and DFT finished it. No distortion of lower symmetry was looked for, except any that an order of spins or orbitals brings, so the crystal may be unstable against one.", "The values with spin–orbit coupling rest on a further run, with no atom moved and the spins started along c. All the others leave it out.", "The hull is built from a list of measured and predicted phases of these elements, in the same method. Most of those were relaxed by a learned potential and then loosely by DFT, which in a few left the potential's cell as it was.", "The energies of the metals with a U, and of O₂, F₂ and Cl₂, each have a shift that is fitted to measured formation enthalpies.", "A label such as Co1 counts that element's sites, in the structure's order.", "The formation energy is relative to Co's fitted energy, fcc Ac and O₂'s fitted energy.", "Actinium has no stable isotope, so this crystal is radioactive.", "Its gap is called direct or indirect in the zone of the magnetic cell, which is twice as large as the crystal's primitive cell and folds its bands.", "In our tests on oxides, the gap in r²SCAN with a U missed measured ones by 0.5 eV on average, and was about as often too wide as too narrow.", "r²SCAN+U can choose the wrong magnetic order, or give one to a crystal that really has none.", "With a U, an order of the d orbitals can distort a crystal far more than it really does."], "caution": "Some of these results are doubtful; see the notes after them.", "values": {"formation_energy_eV_per_atom": -1.649, "energy_above_hull_meV_per_atom": 36, "band_gap_eV": 1.24, "gap_is_direct": false, "least_direct_gap_eV": 1.41, "density_g_per_cm3": 6.11, "volume_Å3_per_atom": 12.35, "magnetic_order": "antiferromagnetic", "kind_of_order_is_decided_in_this_method": false, "net_moment_μB_per_formula_unit": 0.0, "formation_energy_with_spin_orbit_eV_per_atom": -1.649, "band_gap_with_spin_orbit_eV": 1.23, "dimensions_of_bonding": 3, "is_polar": false, "nearest_neighbours_Å": {"Co–O": 1.86, "Ac–O": 2.48}, "neighbours": {"Co1, Co2 and Co3": "6 O at 1.86 to 1.91 Å [CoO₆ octahedron, angles 83 to 97°]", "Ac": "6 O (2 at 2.48 and 4 at 2.54 Å)", "O1": "3 Co (1 at 1.86 and 2 at 1.90 Å)", "O2 and O3": "3 Co at 1.89 to 1.91 Å and 1 Ac at 2.48 to 2.54 Å"}, "shortest_distances_of_other_pairs_Å": {"Co–Co": 2.81, "Co–Ac": 3.33}, "lowest_mixture_of_other_formulas": [{"formula": "Co3O4", "space_group": "Fd-3m", "share_of_atoms": 0.538, "formation_energy_eV_per_atom": -1.309, "structure_is_from": "the Materials Project"}, {"formula": "AcCoO3", "space_group": "C2/c", "share_of_atoms": 0.385, "formation_energy_eV_per_atom": -2.548, "structure_is_by_analogy": true}, {"formula": "O2", "share_of_atoms": 0.077}], "energy_above_that_mixture_meV_per_atom": 36}, "structure": {"cell": {"a": 9.729, "b": 5.634, "c": 6.759, "beta": 119.94}, "sites": [["Co", "2a", 0, 0, 0], ["Co", "2b", 0, 0.5, 0], ["Co", "4e", 0.25, 0.25, 0], ["Ac", "2c", 0, 0, 0.5], ["O", "4i", 0.2208, 0, 0.1645], ["O", "4i", 0.2747, 0, 0.8298], ["O", "8j", 0.0233, 0.2478, 0.8299]], "relaxed_in": "r²SCAN+U (U = 2.3 eV on Co)", "before_relaxation": {"source": "a guess, made by putting other elements into another crystal's structure, and relaxing or resizing it with learned potentials", "space_group": "R-3m", "cell": {"a": 5.615, "c": 17.455}, "sites": [["Co", "3a", 0, 0, 0], ["Co", "9e", 0.5, 0, 0], ["Ac", "3b", 0, 0, 0.5], ["O", "6c", 0, 0, 0.28], ["O", "18h", 0.1659, 0.8341, 0.0571]]}}, "notes_on_the_results": {"notes": ["One compound that might be among its lowest competing phases, Ac₄Co₆O₁₉ (structure by analogy, space group I23, with 29 atoms in its primitive cell), went uncalculated, so the energy above the hull may be too low.", "The crystal's relaxation began in space group R-3m with 13 atoms in the primitive cell, and didn't keep that symmetry.", "Through their 6 O, Co1 and Co3 each share edges with 6 Co and 2 Ac. Through its 6 O, Co2 shares edges with 6 Co, and corners with 6 Ac. Through its 6 O, Ac shares edges with 6 Co, and corners with 6 Co.", "No other structure of this formula was found to lie lower.", "The magnetic order is undecided, since the lowest states are too close to rank with confidence.", "Occupations of the d shells' natural orbitals, out of 1 for each spin, with U = 2.3 eV on Co: Co2, 1.00, 0.99 × 2, 0.33, 0.32 in both spins; Co3, 0.99 × 2, 0.98, 0.35, 0.34 in both spins; Co1, majority 1.00 × 2, 0.99, 0.56, 0.54 and minority 0.99 × 2, 0.44, 0.39, 0.20.", "The electrons with a U may settle in several states, and this is the lowest that a search found in this cell. The orbitals with a U have less symmetry than the starting structure, and the atoms were free to follow."]}, "run_times": {"relaxation_and_ground_state": ["The learned potential PET-OMat, first guess at the structure, which DFT may not use (13 atoms): 12 s on 4 vCPUs (AMD EPYC).", "r²SCAN+U single point, 20 runs: from 13 s (13 atoms, 60 k-points, light settings) to 5.6 min (13 atoms, 60 k-points, spin-polarised) on 4 vCPUs, summing to 30 min.", "r²SCAN+U single point, 14 runs (spin-polarised): from 24 s (13 atoms, 144 k-points, light settings) to 1.8 min (26 atoms, 98 k-points, light settings) on 16 vCPUs, summing to 12 min.", "r²SCAN+U search for the lowest filling of the orbitals, 4 runs (spin-polarised, light settings): from 68 s (26 atoms, 9 k-points) to 16 min (13 atoms, 16 k-points) on 4 vCPUs, summing to 26 min.", "r²SCAN+U relaxation, 2 runs (13 atoms, spin-polarised): 74 s (4×4×4 k-mesh, 6 steps) and 5.7 min (60 k-points, 12 steps) on 16 vCPUs (AMD EPYC).", "r²SCAN+U single point with band energies, 3 runs (26 atoms, spin-polarised): from 39 s (24 k-points, bands at 11 k-points) to 2.6 min (144 k-points, bands at 10 k-points) on 16 vCPUs (AMD EPYC), summing to 5.8 min.", "r²SCAN+U+SOC single point with band energies (26 atoms, 24 k-points, bands at 11 k-points): 6.6 min on 16 vCPUs (AMD EPYC).", "Together these used 12 vCPU-hours."]}}